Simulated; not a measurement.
{"formula": "Sn3Te4", "space_group": "R-3m", "property": "Raman spectrum", "method": {"name": "harmonic modes at Γ, from force constants by displacements in r²SCAN+rVV10", "program": "The DFT code, with our own scripts for the modes and their symmetries", "known_error": "In our tests on 8 metals, half of 23 measured Raman lines were met within 2.1%, but three were 13 to 15% off."}, "notes": ["Only a few kinds of bond are examined in naming a mode's motion, so it may also stretch others.", "The lines' areas aren't calculated.", "The k-points can move a metal's low modes far: in our tests a denser mesh raised one by half in one metal, and made a large imaginary one real in another.", "The values leave out spin–orbit coupling."], "caution": "Some of these results are doubtful; see the notes after them.", "structure": {"cell": {"a": 4.266, "c": 42.544}, "sites": [["Sn", "3a", 0, 0, 0], ["Sn", "6c", 0, 0, 0.2417], ["Te", "6c", 0, 0, 0.1301], ["Te", "6c", 0, 0, 0.3764]], "relaxed_in": "r²SCAN+rVV10", "starting_structure": "a calculated one from the Alexandria database"}, "values": {"lines_allowed_by_symmetry": 6, "strongest_line_cm-1": null, "strongest_line_percent_of_area": null, "strongest_line_efficiency_1e-9_per_cm_per_sr": null, "total_efficiency_1e-9_per_cm_per_sr": null, "lines": [{"frequency_cm-1": 26, "symmetry": "Eg", "kinetic_energy_and_motion": "Te 53%, Sn 47%"}, {"frequency_cm-1": 51, "symmetry": "A1g", "kinetic_energy_and_motion": "Te 63%, Sn 37%"}, {"frequency_cm-1": 97, "symmetry": "Eg", "kinetic_energy_and_motion": "Te 97%"}, {"frequency_cm-1": 101, "symmetry": "A1g", "kinetic_energy_and_motion": "Te 97%; stretches Sn–Te"}, {"frequency_cm-1": 118, "symmetry": "Eg", "kinetic_energy_and_motion": "Sn 50%, Te 50%; stretches Sn–Te"}, {"frequency_cm-1": 165, "symmetry": "A1g", "kinetic_energy_and_motion": "Sn 59%, Te 41%; stretches Sn–Te"}], "optical_modes_by_where_symmetry_allows_them": {"Raman": "3A1g + 3Eg", "infrared": "3A2u + 3Eu"}}, "ground_state": {"method": "r²SCAN+rVV10", "program": "dft", "energy_above_hull_meV_per_atom": 0, "magnetic_order": "none"}, "notes_on_the_results": {"notes": ["In r²SCAN+rVV10 the crystal has no gap, so any laser would be in resonance.", "A separate calculation of its harmonic spectrum, by frozen waves, found no imaginary mode at its own wavevectors."]}, "run_times": {"this_property": ["r²SCAN+rVV10 finite-difference Γ-point phonons with their ground state (7 atoms, 432 k-points): 4.7 min on 16 vCPUs (Intel Xeon)."]}}